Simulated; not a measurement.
{"formula": "ScRu2Al10", "space_group": "Cmcm", "property": "orbital make-up of the electronic states", "method": {"name": "r²SCAN, with Löwdin's projections of the states", "program": "our DFT code", "known_error": "In our tests on 61 crystals, our DFT code and VASP agreed within 0.05 eV on a centre and 1 point on a share nine times in ten, but another choice of orbitals often changes a share by 10 to 60% of itself, and typically moves a centre by 0.1 eV, or by 0.3 for an early metal's d and 0.7 for a metal's p."}, "notes": ["Our DFT code projects the states on free atoms' orbitals, made orthogonal by Löwdin's method, and our own script averages over energy, so counts and shares are approximate.", "A shell's centre is the mean energy of the middle 80% of its filled states, over all its element's atoms, and its marks are the means around their 10% and 90% points. Its count includes its share of the bonds, so a formally empty shell has one too.", "Energies are from the Fermi level, and states are counted down to −12 eV, or −17 for Sc 3d and Al 3p. A shell may have gaps between its marks, so its centre is a mean and needn't be a level. Weight in a distant band can pull a mark far out, and the centre too.", "Densities of states are of both spins, and are converged to about 5%, except beside narrow peaks and in dips. Those at the Fermi level are averaged over about 0.1 eV, so beside a steep edge they take in its tail.", "The rest of the states lies in shells that aren't named, such as most elements' outer s, or in no orbital, as between the atoms. Most metals' empty p shells aren't projected on, so their neighbours' counts and shares take in part of that weight.", "The d shell of Sc is wide enough to take in part of the neighbours' states, so its weight in the filled states and at the Fermi level can be too high."], "structure": {"cell": {"a": 8.99, "b": 10.126, "c": 8.996}, "sites": [["Sc", "4c", 0, 0.1327, 0.25], ["Ru", "8d", 0.25, 0.25, 0], ["Al", "8e", 0.2259, 0, 0], ["Al", "8f", 0, 0.1516, 0.599], ["Al", "8f", 0, 0.3748, 0.0474], ["Al", "8g", 0.1514, 0.6306, 0.25], ["Al", "8g", 0.2204, 0.3633, 0.25]], "relaxed_in": "r²SCAN", "starting_structure": "a calculated one from the Alexandria database"}, "values": {"filled_shells": {"Sc 3d": {"electrons_per_atom": 1.9, "centre_eV": -1.89, "lower_mark_eV": -5.4, "upper_mark_eV": -0.3}, "Ru 4d": {"electrons_per_atom": 7.7, "centre_eV": -2.83, "lower_mark_eV": -5.2, "upper_mark_eV": -1.1}, "Al 3p": {"electrons_per_atom": 2.1, "centre_eV": -4.02, "lower_mark_eV": -8.2, "upper_mark_eV": -0.9}}, "states_at_the_fermi_level_per_eV_per_atom": 0.29, "mean_states_per_eV_per_atom_in_ranges_from_the_fermi_level": {"−1.5 to 0 eV": 0.45, "−0.3 to 0 eV": 0.35, "0 to 0.3 eV": 0.23, "0 to 1.5 eV": 0.32}, "shares_at_the_fermi_level_percent": {"Al 3p": 49, "Sc 3d": 18, "Ru 4d": 14, "the rest": 19}, "states_at_the_fermi_level_per_eV_per_atom_of_its_element": {"Sc 3d": 0.68, "Ru 4d": 0.28, "Al 3p": 0.19}}, "ground_state": {"method": "r²SCAN", "program": "our DFT code", "energy_above_hull_meV_per_atom": 3, "magnetic_order": "none"}, "notes_on_the_results": {"notes": ["Within 1.5 eV of the Fermi level the density of states, per eV and atom and averaged over about 0.1 eV, is highest (0.62) at −1.25 eV. Within 1.5 eV of the Fermi level it is lowest (0.19) at +0.30 eV."]}, "run_times": {"this_property": ["Our DFT code, r²SCAN single point with density of states (26 atoms, 144 k-points, 800-point k-mesh for the density of states): 51 s on 16 vCPUs (AMD EPYC)."]}}